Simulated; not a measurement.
{"formula": "Sr2InTaO6", "space_group": "C2/m", "property": "vacancy", "of": {"defect": "Sr vacancy", "charge": 0}, "method": {"name": "r²SCAN supercell, relaxed in a fixed cell", "program": "dft", "known_error": "In 25 pure metals the vacancy's energy was 0.3 eV from the measured one on average and up to 1.1 eV off, and five vacancies other than O's in compounds with a gap were 0.2 to 1.1 eV too low; no alloy or metallic compound was checked, and of magnetic compounds only two oxides, whose O vacancies were 0.3 and 0.9 eV too high."}, "notes": ["It is in a supercell of 60 atoms that repeats every 10.0 Å.", "In the compound the chemical potential of Sr is at most its element's, and wherever it is lower, the vacancy costs less by as much.", "Only the neutral defect was calculated, though in a crystal with a gap a charged one may cost less.", "The values leave out spin–orbit coupling.", "The remaining notes are on the crystal's structure and ground state.", "In a wide-gap oxide of Ti, V, Nb, Ta, Mo or W, the gap in r²SCAN is typically 0 to 15% below the measured edge of absorption, by our tests."], "caution": "Some of these results are doubtful; see the notes after them.", "values": {"formation_energy_with_its_atom_put_in_its_element_eV": 9.79, "element_as": "fcc Sr (space group Fm-3m, ferromagnetic in r²SCAN, unlike the real metal; the moments lower that metal by about 8 meV per Sr atom)", "change_of_net_moment_muB": 0.0}, "structure": {"cell": {"a": 9.923, "b": 5.746, "c": 5.785, "beta": 125.39}, "sites": [["Sr", "4i", 0.2495, 0, 0.7412], ["In", "2a", 0, 0, 0], ["Ta", "2d", 0, 0.5, 0.5], ["O", "4i", 0.261, 0, 0.1848], ["O", "8j", 0.0415, 0.2585, 0.3029]], "relaxed_in": "r²SCAN", "starting_structure": "a calculated one from the Materials Project"}, "ground_state": {"method": "r²SCAN", "program": "dft", "energy_above_hull_meV_per_atom": 0, "magnetic_order": "none"}, "notes_on_the_results": {"notes": ["Those differ slightly, which adds to the error of any difference between the runs, and can by itself fail a check.", "With no atom moved, it would take 10.98 eV in a run without spin, and perhaps far less with spin.", "Relaxing moves the nearest atoms: 7 O by between 0.36 Å inwards and 0.31 Å outwards. That counts only the distance from the site, and the whole move is up to 1.30 Å. The distances that shorten by 0.4 Å or more, to under 3.6 Å, are 1 O–O from 2.82 to 1.50 Å, 1 In–O from 4.24 to 2.99 Å and 1 O–O from 3.51 to 2.86 Å.", "The crystal's gap in r²SCAN is 4.68 eV, and the vacancy leaves 2.0 empty states in it, about 3.7 eV above the valence band.", "A learned potential (PET-OMat) gave DFT its first guess, and found no other low minimum by pushing the atoms around this vacancy. Four further starting structures for DFT had a new bond between two of the vacancy's anions. One of those gave the lowest form. Also relaxed: the same site from a starting structure with bonded anions, 0.02 eV higher (its largest move is O's 1.63 Å and its shortest new contact is O–O at 1.50 Å); the same site from a starting structure with bonded anions, 0.05 eV higher (its largest move is O's 1.28 Å and its shortest new contact is O–O at 1.50 Å); the same site from its first guess, 0.05 eV higher (its largest move is O's 0.30 Å); the same site from a starting structure with bonded anions, 0.07 eV higher."]}, "run_times": {"this_property": ["The learned potential PET-OMat, relaxations of a supercell with a vacancy (59 atoms, 1 defect position): 84 s on 16 vCPUs (AMD EPYC).", "r²SCAN relaxation in a fixed cell, 7 runs (8 k-points): from 21 s (60 atoms, 5 steps) to 81 s (59 atoms, spin-polarised, 12 steps) on 16 vCPUs (AMD EPYC), summing to 5.0 min.", "r²SCAN single point, 19 runs (59 atoms): from 16 s (8 k-points) to 68 s (3×3×3 k-mesh, spin-polarised) on 16 vCPUs (AMD EPYC), summing to 9.9 min.", "r²SCAN single point, 2 runs (10 atoms): 9 s (48 k-points) and 17 s (162 k-points) on 4 vCPUs (AMD EPYC).", "r²SCAN single point (59 atoms, 8 k-points, spin-polarised): 1.9 min on 16 vCPUs (AMD EPYC).", "Together these used 4.9 vCPU-hours.", "Its runs, timed or not, include those on the perfect crystal, but not any shared ones behind its element's energy."]}}